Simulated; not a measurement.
{"formula": "CaYPt4In2", "space_group": "P-6m2", "property": "relaxed structure and formation energy", "method": {"name": "r²SCAN", "program": "our DFT code", "known_error": "On alloys and other crystals with few anions or none in our tests, it missed measured formation enthalpies by 0.05 eV per atom and volumes by 1.5% on average. Its competing phases and elements may have used any of our builds. Put on one zero, their energies agreed within 0.13 meV per atom in nine of ten, but about one magnetic run in fifty ended in another state."}, "notes": ["A learned potential took the relaxation's first steps, and DFT finished it. No distortion of lower symmetry was looked for, except any that an order of spins or orbitals brings, so the crystal may be unstable against one.", "The values with spin–orbit coupling rest on a further run, with no atom moved. All the others leave it out. In our tests on six compounds, our DFT code and VASP differed by 0.01 eV per atom on average in the coupling's effect on the formation energy.", "The hull is built from a list of measured and predicted phases of these elements, in the same method. Most of those were relaxed by a learned potential and then loosely by DFT, which in a few left the potential's cell as it was.", "In our tests the cohesive energies of 22 transition metals missed by 0.4 eV per atom on average, and a compound carries its elements' errors in proportion.", "The states at the Fermi level are averaged over about 0.1 eV.", "A label such as Pt1 counts that element's sites, in the structure's order.", "Our list of phases has no other structure of this formula, so none was compared."], "structure": {"cell": {"a": 4.556, "c": 9.028}, "sites": [["Ca", "1a", 0, 0, 0], ["Y", "1d", "1/3", "2/3", 0.5], ["Pt", "2g", 0, 0, 0.3427], ["Pt", "2h", "1/3", "2/3", 0.1649], ["In", "2i", "2/3", "1/3", 0.2448]], "relaxed_in": "r²SCAN", "before_relaxation": {"source": "a calculated one from the Open Quantum Materials Database", "space_group": "P-6m2", "cell": {"a": 4.599, "c": 9.036}, "sites": [["Ca", "1a", 0, 0, 0], ["Y", "1d", "1/3", "2/3", 0.5], ["Pt", "2g", 0, 0, 0.3437], ["Pt", "2h", "1/3", "2/3", 0.1636], ["In", "2i", "2/3", "1/3", 0.2454]]}}, "values": {"formation_energy_eV_per_atom": -0.946, "energy_above_hull_meV_per_atom": 40, "cohesive_energy_eV_per_atom": 5.16, "band_gap_eV": 0.0, "states_at_fermi_level_per_eV_per_atom": 0.37, "unenhanced_sommerfeld_coefficient_mJ_per_K2_per_mol_of_atoms": 0.88, "density_g_per_cm3": 11.65, "volume_Å3_per_atom": 20.29, "magnetic_order": "none", "formation_energy_with_spin_orbit_eV_per_atom": -0.909, "band_gap_with_spin_orbit_eV": 0.0, "states_at_fermi_level_with_spin_orbit_per_eV_per_atom": 0.38, "dimensions_of_bonding": 3, "is_polar": false, "nearest_neighbours_Å": {"Pt–In": 2.73, "Y–Pt": 2.99, "Ca–Pt": 3.02}, "neighbours": {"Ca": "8 Pt (6 at 3.02 and 2 at 3.09 Å) and 6 In at 3.44 Å", "Y": "8 Pt (6 at 2.99 and 2 at 3.03 Å) and 6 In at 3.50 Å", "Pt1": "3 In at 2.78 Å, 4 Pt (1 at 2.84 and 3 at 3.08 Å), 3 Y at 2.99 Å and 1 Ca at 3.09 Å", "Pt2": "3 In at 2.73 Å, 4 Pt (1 at 2.98 and 3 at 3.08 Å), 3 Ca at 3.02 Å and 1 Y at 3.03 Å", "In": "6 Pt (3 at 2.73 and 3 at 2.78 Å), 3 Ca at 3.44 Å and 3 Y at 3.50 Å"}, "lowest_mixture_of_other_formulas": [{"formula": "YPt2In", "space_group": "P6_3/mmc", "share_of_atoms": 0.4, "formation_energy_eV_per_atom": -1.073, "structure_is_from": "the Materials Project"}, {"formula": "CaPt2", "space_group": "Fd-3m", "share_of_atoms": 0.225, "formation_energy_eV_per_atom": -1.024, "structure_is_from": "the Materials Project"}, {"formula": "YPt4In4", "space_group": "P6_3/mmc", "share_of_atoms": 0.225, "formation_energy_eV_per_atom": -0.824, "structure_is_by_analogy": true}, {"formula": "CaPtIn", "space_group": "Pnma", "share_of_atoms": 0.15, "formation_energy_eV_per_atom": -0.944, "structure_is_from": "the Materials Project"}], "energy_above_that_mixture_meV_per_atom": 40}, "notes_on_the_results": {"notes": ["The formation energy is relative to fcc Ca, hcp Y (ferromagnetic in r²SCAN, unlike the real metal; the moments lower that metal by about 40 meV per Y atom), fcc Pt and tetragonal In.", "No lower state came from starting with parallel spins."]}, "run_times": {"relaxation_and_ground_state": ["The learned potential PET-MAD, first guess at the structure, which DFT may not use (8 atoms): 11 s on 4 vCPUs (AMD EPYC).", "Our DFT code, r²SCAN single point, 5 runs (8 atoms): from 11 s (256 k-points, light settings) to 22 s (726 k-points) on 4 vCPUs (AMD EPYC), summing to 82 s.", "Our DFT code, r²SCAN relaxation (8 atoms, 256 k-points, 5 steps): 28 s on 4 vCPUs (AMD EPYC).", "Our DFT code, r²SCAN single point with band energies (8 atoms, 405 k-points, bands at 147 k-points): 12 s on 16 vCPUs (AMD EPYC).", "Our DFT code, r²SCAN single point with density of states (8 atoms, 196 k-points, 1,568-point k-mesh for the density of states): 32 s on 4 vCPUs (AMD EPYC).", "Our DFT code, r²SCAN+SOC single point with density of states (8 atoms, 196 k-points, 1,568-point k-mesh for the density of states): 24 s on 16 vCPUs (AMD EPYC).", "Together these used 20 vCPU-minutes."]}}